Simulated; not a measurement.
{"formula": "GeSi", "space_group": "Pmma", "property": "large polarons", "method": {"name": "r²SCAN, by Fröhlich's model and Feynman's solution of it, from the band masses, the Born charges and the vibrations at Γ", "program": "dft", "known_error": "In our tests on six simple semiconductors and halides, the electrons' coupling lay within 20% of the value that follows from measurements in five (listed by Devreese, arXiv:cond-mat/0004497) and was half of it in CuCl (whose measured phonon we took from memory), and holes, edges of d or f bands and compounds of Pb, Bi or Po weren't tested."}, "notes": ["Masses are in electron masses, at the polar phonons' energy from each band edge, and α is the Fröhlich coupling. The model leaves out short-range forces, which can trap a carrier whatever its α.", "Here k is in the reciprocal vectors of the cell that is given."], "caution": "Some of these results are doubtful; see the notes after them.", "structure": {"cell": {"a": 3.922, "b": 3.927, "c": 5.549}, "sites": [["Ge", "2e", 0.25, 0, 0.1306], ["Si", "2f", 0.25, 0.5, 0.38]], "relaxed_in": "r²SCAN", "starting_structure": "a calculated one from the Alexandria database"}, "values": {"electron_frohlich_coupling": 0.002, "electron_polaron_binding_meV": 0.029, "electron_polaron_mass_m_e": 0.45, "hole_frohlich_coupling": 0.001, "hole_polaron_binding_meV": 0.017, "hole_polaron_mass_m_e": 0.17, "mean_longitudinal_polar_phonon_meV": 17}, "ground_state": {"method": "r²SCAN", "program": "dft", "energy_above_hull_meV_per_atom": 10, "magnetic_order": "none"}, "notes_on_the_results": {"notes": ["ε∞ is 13.39 and ε₀ is 13.4, and 1/ε∞ − 1/ε₀, as a mean over directions, is 0.0000902. The longitudinal polar modes that screen most lie between 15 and 41 meV.", "Electrons, at a point near k = (0.47, 0.5, 0): the conductivity mass is 0.45, and α uses ⟨√m⟩² = 0.47. Summed over the polar modes, α is 0.00, and with a mean phonon of 18 meV the length √(ħ/2mω) is 21.5 Å. The polaron is bound by 0.029 meV, and its mass is 0.45. With the band's anisotropy, the coupling is taken to add to the polaron's mass as α = 0.00 would in a round band. Another valley at the zone-boundary point k = (0, 0.5, 0.5), 0.07 eV further from the gap, is left out.", "Holes, at Γ: the conductivity mass is 0.17, and α uses ⟨√m⟩² = 0.22. Summed over the polar modes, α is 0.00, and with a mean phonon of 18 meV the length √(ħ/2mω) is 30.9 Å. The polaron is bound by 0.017 meV, and its mass is 0.17. With the band's anisotropy, the coupling is taken to add to the polaron's mass as α = 0.00 would in a round band. By direction and band, the masses run from about 0.066 to 1.1 or more, so one mass stands for them only roughly.", "With so narrow a calculated gap, ε∞ and a light band's mass can be far off, and the polarons' values with them.", "The remaining notes are on the crystal's structure and ground state.", "At its size, the gap in r²SCAN is typically 20 to 40% too narrow, by our tests, and can be under half the real one."]}, "run_times": {"this_property": ["r²SCAN DFPT Γ-point phonons, permittivity and Born charges with their ground state (4 atoms, 240 k-points, 1,470-point k-mesh for the density and further k-points of its own for the field's response): 20 s on 16 vCPUs (AMD EPYC).", "r²SCAN single point with band energies, 6 runs (4 atoms, 240 k-points): from 5 s (bands at 5 k-points) to 7 s (bands at 21 k-points) on 4 vCPUs (AMD EPYC), summing to 37 s.", "Together these used 7.8 vCPU-minutes."]}}